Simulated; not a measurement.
{"conductor": "Mo (bcc)", "boundary": "Σ7 (321)[-111] symmetric tilt boundary", "disorientation_deg": 38.2, "guest": "Al", "series": ["The resistance that guests add to the Σ7 (321)[-111] symmetric tilt boundary of Mo (bcc)", "The resistance that Al adds to conductors' grain boundaries"], "method": "Landauer transmission at zero bias between two semi-infinite perfect crystals, from plane-wave PAW DFT in our DFT code, in r²SCAN, PBEsol and LAK (the meta-GGA of Lebeda, Aschebrock and Kümmel), all on one structure. The junction's potential comes from a slab of 59 atoms, with about 15 Å or more of each crystal, k-points that span 38 Å or more, a Gaussian smearing of 0.1 eV and no search for lower electronic states. Each crystal's potential comes from a bulk run of its own. The plane waves fade out smoothly around 450 eV in r²SCAN, 300 eV in PBEsol and 570 eV in LAK. The conductance per area, G, is averaged over the electrons' energies at 300 K, with the atoms at rest, and is summed over 1,425 inequivalent k-points in r²SCAN, which the program refined. With G₁ and G₂ the perfect crystals' ballistic conductances, the specific resistance is 1/G − (1/G₁ + 1/G₂)/2, a formula that takes the arriving electrons' directions to be randomised. 1 fΩ m² is 10⁻¹⁵ Ω m². Those sizes and methods are of the cell with 5.38 guests per nm². The clean boundary has the same cutoffs, in its own repeat.", "structure_found_by": "The clean boundary is flat, ordered and at 0 K. 2,444 trials on interatomic potentials, ranked by the learned potential PET-MAD, proposed its forms. r²SCAN relaxed the best in a periodic bicrystal, whose boundaries are about 13 Å apart, and this is the lowest that ended soundly, or the simplest that ties with it. It was then set between two perfect crystals at r²SCAN's lattice, which were held at the offset of that bicrystal's grains, and r²SCAN relaxed the 20 Å between them again, in a slab with about 7 Å or more of each. At 1.08 guests per nm², a learned potential proposed the guest's sites, r²SCAN relaxed 7 of them, and the lowest sound one was taken. Each denser cell starts from that site in a smaller repeat, with no new search, so it needn't be the lowest form at its coverage, and whether it would form wasn't calculated. Every cell was relaxed as a bicrystal with guests at one of its two boundaries, whose grains could part and slide, and then between perfect crystals as the clean one was. The guests are an ordered array, and not a random one. The dilute guest had no moment over 0.1 μB, so no cell has spin.", "tests": "On 15 ordered grain boundaries in 11 conductors, 25 Å of each crystal in the slab changed the resistance by at most 0.5%. Relaxing a region about 10 Å thicker around each of those boundaries changed its resistance by at most 2%. As a second code, SIESTA with TBtrans repeated 200 of our smaller ordered boundaries in PBEsol, on the same structures and by the same formula. Of those, 95 had a guest, and 183 were drawn at random. It gave no result on 2 more. Our DFT code's whole resistance differed from SIESTA's by a median 1.3%, and by at most 20%. In seven null tests, in which the guest was the host's own atom in a shaken supercell, the resistance came within 1.5% of the clean boundary's, and our margin for a real change is twice that. Without the refined run, what the guests add in the main method moved by a median 0.2% of the clean boundary's resistance, and by at most 3%, in 51 cells of 19 cases. A null test at copper's coherent twin was then 3.6% off, so without that run the margin is 7% at a boundary that reflects under a tenth.", "lab_check": "We found no usable measurement of what a known amount of an impurity adds to a boundary's resistance. On elemental metals' clean boundaries this method missed its lab check, as in earlier studies, since real polycrystals resisted up to several times as much.", "the_dilute_site": {"about": "In r²SCAN, PBEsol and RPBE, on r²SCAN's structures, scaled to each method's lattice, at a fixed length and at 0 K. A negative energy favours the boundary over the guest's lowest site in the bulk. In 20 tests, twice the area moved such an energy by about 0.04 eV on average (3 to 6% of the mean size), and by 0.2 eV at most. The lab check above isn't of these energies.", "sort": "in place of Mo", "distance_from_the_boundary's_plane_A": 0.56, "segregation_energy_eV": {"r²SCAN": -0.41, "PBEsol": -0.34, "RPBE": -0.34}}, "by_coverage": [{"guests_per_nm2": 1.08, "guests'_spacing_along_their_rows_and_between_those_A": [9.3, 9.9], "doubts": ["Some of these results are doubtful; see the notes after them."], "results": {"r²SCAN": {"specific_resistance_fOhm_m2": 0.871, "conductance_per_fOhm_m2": 0.5847, "perfect_crystal's_ballistic_conductance_per_fOhm_m2": 1.19, "percent_of_channels_reflected": 50.9, "program's_estimate_of_the_k_sum's_error_in_the_conductance_percent": 0.8}, "PBEsol": {"specific_resistance_fOhm_m2": 0.838, "conductance_per_fOhm_m2": 0.6063, "perfect_crystal's_ballistic_conductance_per_fOhm_m2": 1.23, "percent_of_channels_reflected": 50.8, "program's_estimate_of_the_k_sum's_error_in_the_conductance_percent": 0.7}, "LAK": {"specific_resistance_fOhm_m2": 0.917, "conductance_per_fOhm_m2": 0.5587, "perfect_crystal's_ballistic_conductance_per_fOhm_m2": 1.15, "percent_of_channels_reflected": 51.2, "program's_estimate_of_the_k_sum's_error_in_the_conductance_percent": 0.7}}, "clean_boundary's_specific_resistance_fOhm_m2": {"r²SCAN": 0.767, "PBEsol": 0.738, "LAK": 0.802}, "added_resistance_fOhm_m2": {"r²SCAN": 0.105, "PBEsol": 0.099, "LAK": 0.115}, "added_as_percent_of_the_clean": {"r²SCAN": 14, "PBEsol": 13, "LAK": 14}, "agreement": "All 3 methods with a value have it raise the resistance, by 13% to 14%.", "in_r²SCAN": {"guest's_neighbours_within_1.25_times_its_shortest_bonds_A": {"Mo": [2.55, 2.57, 2.65, 2.71, 2.72, 2.75, 2.75, 2.88, 2.94, 3.01, 3.03, 3.08]}, "widening_over_the_clean_boundary_A": -0.03, "grains'_slide_from_the_start_A": 0.18, "largest_change_in_a_distance_under_3.5_A_from_the_start_A": 0.16, "guest's_Bader_charge_e": 1.16}, "notes_on_the_results": {"doubts": ["In r²SCAN and PBEsol and LAK this cell or the clean one lacks the second, refined self-consistent run, so their difference is less sure.", "In the transmission's longer slab r²SCAN leaves a force of 0.12 eV/Å on a relaxed atom."]}}, {"guests_per_nm2": 2.69, "guests'_spacing_along_their_rows_and_between_those_A": [5.5, 6.8], "doubts": ["Some of these results are doubtful; see the notes after them."], "results": {"r²SCAN": {"specific_resistance_fOhm_m2": 1.07, "conductance_per_fOhm_m2": 0.5222, "perfect_crystal's_ballistic_conductance_per_fOhm_m2": 1.19, "percent_of_channels_reflected": 56.1, "program's_estimate_of_the_k_sum's_error_in_the_conductance_percent": 0.8}, "PBEsol": {"specific_resistance_fOhm_m2": 1.02, "conductance_per_fOhm_m2": 0.5473, "perfect_crystal's_ballistic_conductance_per_fOhm_m2": 1.23, "percent_of_channels_reflected": 55.6, "program's_estimate_of_the_k_sum's_error_in_the_conductance_percent": 0.8}, "LAK": {"specific_resistance_fOhm_m2": 1.15, "conductance_per_fOhm_m2": 0.4933, "perfect_crystal's_ballistic_conductance_per_fOhm_m2": 1.14, "percent_of_channels_reflected": 56.9, "program's_estimate_of_the_k_sum's_error_in_the_conductance_percent": 0.8}}, "clean_boundary's_specific_resistance_fOhm_m2": {"r²SCAN": 0.767, "PBEsol": 0.738, "LAK": 0.802}, "added_resistance_fOhm_m2": {"r²SCAN": 0.308, "PBEsol": 0.277, "LAK": 0.352}, "added_as_percent_of_the_clean": {"r²SCAN": 40, "PBEsol": 38, "LAK": 44}, "agreement": "All 3 methods with a value have it raise the resistance, by 38% to 44%.", "in_r²SCAN": {"guest's_neighbours_within_1.25_times_its_shortest_bonds_A": {"Mo": [2.54, 2.58, 2.67, 2.69, 2.72, 2.72, 2.74, 2.77, 2.93, 2.97, 3.01]}, "widening_over_the_clean_boundary_A": -0.08, "grains'_slide_from_the_start_A": 0.3, "largest_change_in_a_distance_under_3.5_A_from_the_start_A": 0.25, "guest's_Bader_charge_e": 1.17}, "notes_on_the_results": {"doubts": ["In r²SCAN and PBEsol and LAK this cell or the clean one lacks the second, refined self-consistent run, so their difference is less sure.", "In the transmission's longer slab r²SCAN leaves a force of 0.12 eV/Å on a relaxed atom."]}}, {"guests_per_nm2": 5.38, "guests'_spacing_along_their_rows_and_between_those_A": [2.7, 6.8], "doubts": ["Some of these results are doubtful; see the notes after them."], "results": {"r²SCAN": {"specific_resistance_fOhm_m2": 1.29, "conductance_per_fOhm_m2": 0.4701, "perfect_crystal's_ballistic_conductance_per_fOhm_m2": 1.19, "percent_of_channels_reflected": 60.5, "program's_estimate_of_the_k_sum's_error_in_the_conductance_percent": 0.8}, "PBEsol": {"specific_resistance_fOhm_m2": 1.23, "conductance_per_fOhm_m2": 0.4908, "perfect_crystal's_ballistic_conductance_per_fOhm_m2": 1.23, "percent_of_channels_reflected": 60.2, "program's_estimate_of_the_k_sum's_error_in_the_conductance_percent": 0.8}, "LAK": {"specific_resistance_fOhm_m2": 1.37, "conductance_per_fOhm_m2": 0.4458, "perfect_crystal's_ballistic_conductance_per_fOhm_m2": 1.15, "percent_of_channels_reflected": 61.1, "program's_estimate_of_the_k_sum's_error_in_the_conductance_percent": 0.8}}, "clean_boundary's_specific_resistance_fOhm_m2": {"r²SCAN": 0.767, "PBEsol": 0.738, "LAK": 0.802}, "added_resistance_fOhm_m2": {"r²SCAN": 0.521, "PBEsol": 0.487, "LAK": 0.569}, "added_as_percent_of_the_clean": {"r²SCAN": 68, "PBEsol": 66, "LAK": 71}, "agreement": "All 3 methods with a value have it raise the resistance, by 66% to 71%.", "in_r²SCAN": {"guest's_neighbours_within_1.25_times_its_shortest_bonds_A": {"Mo": [2.51, 2.59, 2.62, 2.68, 2.69, 2.71, 2.88, 2.91, 3.08], "Al": [2.73, 2.73]}, "widening_over_the_clean_boundary_A": -0.13, "grains'_slide_from_the_start_A": 0.47, "largest_change_in_a_distance_under_3.5_A_from_the_start_A": 0.38, "guest's_Bader_charge_e": "left out, as the program doubted its basins"}, "notes_on_the_results": {"doubts": ["From its start at the searched site the grains slid by 0.5 Å, and neighbours' distances changed by up to 0.4 Å. So the boundary has changed its form, and the added resistance includes that.", "In r²SCAN and PBEsol and LAK this cell or the clean one lacks the second, refined self-consistent run, so their difference is less sure.", "In the transmission's longer slab r²SCAN leaves a force of 0.11 eV/Å on a relaxed atom."]}}], "the_boundary": {"about": "In r²SCAN, for the clean boundary in the periodic bicrystal. A bond joins atoms within 3.8 Å. An atom is disturbed if its neighbours lie, as a root mean square, over a tenth of the shortest bond from their places in either grain.", "lattice_constants_A": [3.151, 3.151, 3.151], "energy_J_m2": 1.988, "excess_volume_A3_per_A2": 0.24, "repeat's_area_A2": 18.6, "the_boundary's_plane_is": "no mirror or glide plane", "disturbed_atoms_per_nm2": 32.3, "net_bonds_missing_per_nm2": 10.8, "shortest_distances_A": {"bicrystal": {"Mo–Mo": 2.5}, "bulk": {"Mo–Mo": 2.73}}}, "structure_at_5.38_guests_per_nm2": {"guest's_place_among_the_atoms_between_counted_from_0": 11, "repeat_in_the_plane_A": [[2.7287, 0.0, 0.0], [-0.9096, 6.8065, 0.0]], "lower_crystal": {"fills_the_heights_below_A": 3.265, "vectors_A": [[2.7287, 0.0, 0.0], [-0.9096, 6.8065, 0.0], [-0.9096, 2.4309, 0.8421]], "atoms_A": [["Mo", -0.015, 4.586, 6.212]]}, "atoms_between_A": [["Mo", 1.807, 4.093, 3.688], ["Mo", 0.886, 6.525, 4.518], ["Mo", 0.886, 2.143, 5.368], ["Mo", -0.023, 4.573, 6.2], ["Mo", -0.015, 0.204, 7.05], ["Mo", 1.799, 2.644, 7.921], ["Mo", 0.901, 5.055, 8.714], ["Mo", 0.893, 0.709, 9.548], ["Mo", -0.019, 3.098, 10.531], ["Mo", 1.75, 5.507, 11.107], ["Mo", 1.83, 1.145, 12.082], ["Al", 0.287, 5.745, 13.352], ["Mo", 1.419, 3.335, 13.662], ["Mo", 2.385, 0.937, 14.741], ["Mo", -0.486, 5.231, 15.681], ["Mo", 0.473, 2.82, 16.383], ["Mo", 1.392, 0.414, 17.287], ["Mo", 1.386, 4.767, 18.125], ["Mo", 2.288, 2.343, 18.937], ["Mo", -0.438, 6.712, 19.798], ["Mo", 0.467, 4.28, 20.644], ["Mo", 1.379, 1.853, 21.482], ["Mo", 1.386, 6.229, 22.32]], "upper_crystal": {"fills_the_heights_above_A": 22.741, "vectors_A": [[-2.7287, 0.0, 0.0], [0.9096, -6.8065, 0.0], [0.9096, -2.4309, 0.8421]], "atoms_A": [["Mo", 2.295, 2.343, 18.952]]}}, "run_times": ["r²SCAN relaxation between two leads, in our DFT code, 2 runs (39 atoms): 66 to 111 s each on 16 vCPUs (AMD EPYC, Intel Xeon 6975P-C).", "r²SCAN relaxation of a bicrystal and its third vector, in our DFT code, 2 runs (150 atoms): 181 to 434 s each on 32 vCPUs (AMD EPYC, AMD EPYC 9755).", "r²SCAN relaxation between two leads, in our DFT code, 2 runs (78 to 195 atoms): 70 to 708 s each on 32 vCPUs (AMD EPYC, Intel Xeon).", "r²SCAN transmission in our DFT code (295 atoms): 478 s on one H100.", "PBEsol transmission in our DFT code (295 atoms): 460 s on one H100.", "LAK transmission in our DFT code (295 atoms): 766 s on one H100.", "r²SCAN transmission in our DFT code, 2 runs (59 atoms): 2,226 to 2,605 s each on 16 vCPUs (AMD EPYC 9755, Intel Xeon).", "PBEsol transmission in our DFT code, 2 runs (59 atoms): 1,383 to 1,866 s each on 16 vCPUs (Intel Xeon, Intel Xeon 6975P-C).", "LAK transmission in our DFT code, 2 runs (59 atoms): 2,984 to 3,470 s each on 16 vCPUs (AMD EPYC 9755).", "r²SCAN relaxation of a bicrystal and its third vector, in our DFT code, 4 runs (30 to 60 atoms): 48 to 445 s each on 16 vCPUs (AMD EPYC, AMD EPYC 9755, Intel Xeon).", "r²SCAN transmission in our DFT code (118 atoms): 2,041 s on 32 vCPUs (Intel Xeon).", "PBEsol transmission in our DFT code (118 atoms): 1,645 s on 32 vCPUs (Intel Xeon).", "LAK transmission in our DFT code (118 atoms): 1,725 s on 32 vCPUs (AMD EPYC)."]}